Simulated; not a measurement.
{"formula": "K2CrO4", "space_group": "Pnma", "property": "vacancy", "of": {"defect": "Cr vacancy", "charge": 0}, "method": {"name": "r²SCAN supercell, relaxed in a fixed cell", "program": "dft", "known_error": "In 25 pure metals the vacancy's energy was 0.3 eV from the measured one on average and up to 1.1 eV off, and five vacancies other than O's in compounds with a gap were 0.2 to 1.1 eV too low; no alloy or metallic compound was checked, and of magnetic compounds only two oxides, whose O vacancies were 0.3 and 0.9 eV too high."}, "notes": ["Those differ slightly, which adds to the error of any difference between the runs, and can by itself fail a check.", "It is in a supercell of 112 atoms that repeats every 12.9 Å.", "In the compound the chemical potential of Cr is at most its element's, and wherever it is lower, the vacancy costs less by as much.", "Only the neutral defect was calculated, though in a crystal with a gap a charged one may cost less.", "The remaining notes are on the crystal's structure and ground state.", "In a chromate or an alkali metal's vanadate, the gap in r²SCAN can be too wide, as four were by 15 to 23% in our tests."], "caution": "Some of these results are doubtful; see the notes after them.", "values": {"formation_energy_with_its_atom_put_in_its_element_eV": 10.24, "element_as": "antiferromagnetic bcc Cr (space group Im-3m)", "change_of_net_moment_muB": 0.0}, "structure": {"cell": {"a": 7.633, "b": 5.856, "c": 10.348}, "sites": [["K", "4c", 0.0128, 0.25, 0.198], ["K", "4c", 0.3364, 0.25, 0.9153], ["Cr", "4c", 0.2712, 0.25, 0.5781], ["O", "4c", 0.2001, 0.25, 0.4279], ["O", "4c", 0.4855, 0.25, 0.5813], ["O", "8d", 0.1959, 0.0214, 0.651]], "relaxed_in": "r²SCAN", "starting_structure": "a measured one from the Crystallography Open Database"}, "ground_state": {"method": "r²SCAN", "program": "dft", "energy_above_hull_meV_per_atom": 0, "magnetic_order": "none"}, "notes_on_the_results": {"notes": ["With no atom moved, it would take 20.77 eV in a run without spin, and perhaps far less with spin.", "Relaxing moves the nearest atoms: 4 O by 0.08 to 0.59 Å inwards. That counts only the distance from the site, and the whole move is up to 1.87 Å. The distances that shorten by 0.4 Å or more, to under 3.6 Å, are 1 K–O from 3.23 to 2.67 Å, 1 K–O from 4.19 to 2.70 Å, 2 O–O from 2.69 to 1.34 Å, 1 K–O from 3.22 to 2.79 Å, 1 K–O from 4.84 to 2.86 Å, 1 K–O from 4.95 to 3.49 Å and 1 more, which may include new bonds.", "The crystal's gap in r²SCAN is 3.34 eV, and the vacancy leaves 2.0 electrons in it, about 1.4 eV above the valence band, and 2.0 electrons in it, about 2.2 eV above the valence band, and 2.0 electrons in it, about 2.9 eV above the valence band.", "A learned potential (PET-OMat) gave DFT its first guess. It also pushed the atoms around this vacancy to look for other minima, and the lowest that it reached in that way led DFT to the form that counts. Such a search can miss a still lower one. Four further starting structures for DFT had a new bond between two of the vacancy's anions. Those gave no clearly lower form. Also relaxed: the same site from a starting structure with bonded anions, 0.17 eV higher (its largest move is O's 1.38 Å, its shortest new contact is O–O at 1.32 Å and its highest filled level lies about 2.6 eV above the valence band); the same site from the undistorted crystal, 1.07 eV higher (its largest move is O's 1.30 Å, its shortest new contact is O–O at 1.35 Å and its highest filled level lies about 1.6 eV above the valence band)."]}, "run_times": {"this_property": ["The learned potential PET-OMat, relaxations of a supercell with a vacancy (111 atoms, 1 defect position): 5.5 min on 16 vCPUs (Intel Xeon).", "r²SCAN relaxation in a fixed cell, 11 runs (4 k-points): from 60 s (112 atoms, 5 steps) to 5.7 min (111 atoms, spin-polarised, 15 steps) on 16 vCPUs, summing to 35 min.", "r²SCAN single point, 14 runs (111 atoms): from 50 s (4 k-points) to 2.9 min (4 k-points, spin-polarised) on 16 vCPUs (AMD EPYC), summing to 25 min.", "r²SCAN single point, 2 runs (28 atoms): 17 s (16 k-points) and 34 s (64 k-points) on 4 vCPUs (AMD EPYC).", "r²SCAN single point, 4 runs (111 atoms, 4 k-points, spin-polarised): 4.5 to 7.2 min each on 16 vCPUs (AMD EPYC), summing to 23 min.", "Together these used 24 vCPU-hours.", "Its runs, timed or not, include those on the perfect crystal, but not any shared ones behind its element's energy."]}}